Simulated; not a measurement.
{"formula": "PtTi2Se6", "space_group": "C2/m", "property": "optical response and colour of a metal", "method": {"name": "r²SCAN+rVV10", "program": "dft", "known_error": "In our tests on 21 metals, its reflectance near 633 nm missed the measured one by 4 percentage points in the median, but by 19 to 28 in copper, TiN and AuAl₂, and in an earlier test by 38 in VN."}, "notes": ["The spectrum is that of independent particles, without local fields or spin–orbit coupling. The free electrons' damping isn't calculated, but taken as 0.1 eV. The transitions between bands are smeared by 0.1 eV, and their lifetimes, which would smooth peaks and dips, are left out.", "A reflectance is a flat surface's at normal incidence, and the colour is that of its mirror reflection in daylight. They and ε are means over polarisations. The film is free-standing and has that mean ε, and the sunlight is AM1.5G. The sphere is far smaller than the wavelength, and a value for a range is a mean over photon energy. The dip is the lowest clear local minimum from 390 to 750 nm, and its place is only rough.", "Local fields would change ε most for light polarised perpendicular to its layers."], "caution": "Some of these results are doubtful; see the notes after them.", "values": {"unscreened_plasma_energy_of_free_electrons_eV": null, "polarisation_of_plasmon_and_onset": "none, as they are those of the mean ε", "lowest_plasmon_eV": null, "interband_onset_eV": null, "reflectance_percent": {"450 nm": 37, "550 nm": 36, "633 nm": 37, "650 nm": 38}, "permittivity_at_633_nm": {"ε1": 7.4, "ε2": 9.9}, "dip_in_reflectance": {"wavelength_nm": 540, "reflectance_percent": 36}, "interband_ε2": {"0.5 eV": 9.1, "0.75 eV": 16, "1 eV": 16, "1.25 eV": 12, "1.5 eV": 9.9, "2 eV": 9.4, "3 eV": 11, "5 eV": 6.1}, "colour_CIELAB": {"L*": 67, "a*": 1, "b*": -1, "C*": 2}, "sunlight_absorbed_by_an_opaque_piece_percent": 60, "daylight_through_a_10_nm_film_percent": 40, "width_of_hyperbolic_range_eV": 0.0, "absorption_of_a_small_sphere_in_water_um2_per_um3": {"400 to 700 nm": 10, "700 to 1350 nm": 4.2}, "mean_interband_ε2_from_800_to_2500_nm": 13}, "structure": {"cell": {"a": 15.911, "b": 3.608, "c": 7.442, "beta": 107.48}, "sites": [["Pt", "2a", 0, 0, 0], ["Ti", "4i", 0.3313, 0, 0.6705], ["Se", "4i", 0.1663, 0, 0.0839], ["Se", "4i", 0.1642, 0, 0.5714], ["Se", "4i", 0.4995, 0, 0.7646]], "relaxed_in": "r²SCAN+rVV10", "starting_structure": "a calculated one from the Alexandria database"}, "ground_state": {"method": "r²SCAN+rVV10", "program": "dft", "energy_above_hull_meV_per_atom": 48, "magnetic_order": "none"}, "notes_on_the_results": {"notes": ["In this method it is a semimetal, whose few free carriers depend on how the Fermi level is smeared. Their plasma energy comes out about 0.4 eV (0.5 along b, 0.5 at 46° from c and 0.2 at 29° from a), which is too rough to count as a value, and the plasmon gets none either.", "Up to 8 eV, the mean ε₂ of the transitions between bands has local peaks of 18 at 0.9 eV and 14 at 3.4 eV. It is already over 1 at 0.3 eV, the lowest energy that is looked at, so no onset is given.", "At 633 nm, by axis, ε is 3.0 + 14i at 44° from c, 8.4 + 9.5i along b and 11 + 6.6i at 26° from a. Depending on the polarisation, the reflectance runs from 32 to 44%, a contrast of 12 points.", "The absorption of a small sphere of it in water has no strong, clear peak between 0.5 and 5 eV, but rises to 78 μm² per μm³ by 5 eV. The sphere's plasmon needs ε₁ near −3.5 and a small ε₂.", "From 3.90 eV to 7.08 eV, ε₁ is negative for one polarisation and positive for another, and that is the widest of several such stretches. But to count as hyperbolic it has to be larger in size than ε₂ in both, and no such range is 0.05 eV wide. Within that stretch it comes nearest at 5.56 eV, where ε is −2.1 + 3.4i at 51° from a and 1.8 + 5.2i at 34° from c.", "The remaining notes are on the crystal's structure and ground state.", "The ground state's bands, in r²SCAN+rVV10, touch or overlap only slightly, and that functional can close a real gap."]}, "run_times": {"this_property": ["r²SCAN+rVV10 single point with independent-particle optics (9 atoms, 288 k-points, 143 bands, k·p interpolation between the k-points): 28 s on 16 vCPUs (AMD EPYC)."]}}